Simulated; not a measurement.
{"formula": "C17H11LaO11", "space_group": "P-1", "property": "effective masses", "method": {"name": "r²SCAN+rVV10 without spin–orbit coupling or phonons, as the bare bands' conductivity masses, averaged over each edge's carriers at 300 K", "program": "The DFT code and BoltzTraP2 26.3.1"}, "notes": ["A carrier's mass is the harmonic mean over directions.", "The distance to the next band is the least at one k-point, among the states within 0.1 eV of the edge.", "A density-of-states mass gives the effective density of states at 300 K, and can lie under the conductivity mass where a band isn't parabolic.", "Coordinates of k are in the reciprocal axes of the conventional cell.", "The remaining notes are on the crystal's structure and ground state.", "The gap in r²SCAN+rVV10 is typically 20 to 30% too narrow, by our tests."], "caution": "Some of these results are doubtful; see the notes after them.", "structure": {"cell": {"a": 8.878, "b": 8.755, "c": 12.609, "alpha": 82.04, "beta": 69.42, "gamma": 59.58}, "sites": [["La", "2i", 0.083, 0.2686, 0.0903], ["H", "2i", 0.0573, 0.0325, 0.3514], ["H", "2i", 0.0623, 0.5431, 0.2693], ["H", "2i", 0.13, 0.5068, 0.6008], ["H", "2i", 0.1578, 0.2379, 0.5591], ["H", "2i", 0.217, 0.9005, 0.9847], ["H", "2i", 0.261, 0.6095, 0.5158], ["H", "2i", 0.3463, 0.8674, 0.3893], ["H", "2i", 0.3896, 0.9331, 0.9382], ["H", "2i", 0.3832, 0.8325, 0.7808], ["H", "2i", 0.4508, 0.6868, 0.0349], ["H", "2i", 0.4975, 0.491, 0.6408], ["C", "2i", 0.1116, 0.9806, 0.6985], ["C", "2i", 0.1537, 0.647, 0.0591], ["C", "2i", 0.1814, 0.5608, 0.249], ["C", "2i", 0.2464, 0.6178, 0.1432], ["C", "2i", 0.2404, 0.4951, 0.523], ["C", "2i", 0.2583, 0.0288, 0.6714], ["C", "2i", 0.2624, 0.1647, 0.5996], ["C", "2i", 0.2667, 0.5302, 0.3293], ["C", "2i", 0.3259, 0.1262, 0.2389], ["C", "2i", 0.3375, 0.3875, 0.8387], ["C", "2i", 0.3916, 0.9345, 0.724], ["C", "2i", 0.3972, 0.6442, 0.1171], ["C", "2i", 0.4019, 0.2049, 0.583], ["C", "2i", 0.4251, 0.5443, 0.3015], ["C", "2i", 0.4564, 0.898, 0.3717], ["C", "2i", 0.4636, 0.0309, 0.2993], ["C", "2i", 0.4877, 0.6039, 0.1955], ["O", "2i", 0.0301, 0.0154, 0.6214], ["O", "2i", 0.0721, 0.9101, 0.787], ["O", "2i", 0.0689, 0.5625, 0.0673], ["O", "2i", 0.1562, 0.7539, 0.9815], ["O", "2i", 0.1625, 0.1511, 0.2834], ["O", "2i", 0.1856, 0.4855, 0.4333], ["O", "2i", 0.2164, 0.498, 0.7947], ["O", "2i", 0.2588, 0.9857, 0.9862], ["O", "2i", 0.3204, 0.2782, 0.9106], ["O", "2i", 0.3764, 0.1799, 0.1411], ["O", "2i", 0.4103, 0.3451, 0.5231]], "relaxed_in": "r²SCAN+rVV10", "starting_structure": "a measured one from the Crystallography Open Database"}, "values": {"electron_mass_mₑ": 13, "electron_masses_by_direction_mₑ": {"at 14° from [11−1]": 9.5, "at 8° from [1−1−1]": 11, "at 32° from a": 35}, "electron_mass_within_layers_mₑ": 14, "electron_density_of_states_mass_mₑ": 8.2, "effective_density_of_conduction_states_at_300_K_per_cm3": 5.9e+20, "conduction_bottom_at": "zone-boundary point k = (0, 0, 0.5)", "distance_to_the_next_conduction_band_eV": 0.01, "hole_mass_mₑ": 14, "hole_masses_by_direction_mₑ": {"at 18° from the normal to the ab plane": 6.8, "at 15° from b": 28, "at 10° from the normal to the bc plane": 36}, "hole_mass_within_layers_mₑ": 12, "hole_density_of_states_mass_mₑ": 11, "effective_density_of_valence_states_at_300_K_per_cm3": 8.9e+20, "valence_top_at": "near k = (−0.22, 0.04, 0.11)", "distance_to_the_next_valence_band_eV": 0.0}, "ground_state": {"method": "r²SCAN+rVV10", "program": "dft", "energy_above_hull_meV_per_atom": 184, "magnetic_order": "none"}, "notes_on_the_results": {"notes": ["HSE06 puts the valence top at zone-boundary point k = (0.5, 0, 0), so the holes' masses may differ from these."], "on_the_method": {"known_error": "We have no test on bands as narrow as its electrons' and holes', whose masses depend strongly on the functional, and whose real carriers often hop as small polarons."}}, "run_times": {"this_property": ["r²SCAN+rVV10 single point with band energies, 6 runs (80 atoms, 12 k-points): from 9 s (bands at 2 k-points) to 1.8 min (bands at 320 k-points) on 16 vCPUs (AMD EPYC), summing to 6.2 min.", "BoltzTraP2, band interpolation and Boltzmann transport (80 atoms, 10 bands, 359 irreducible k-points): 5 s on 4 vCPUs (AMD EPYC).", "Together these used 99 vCPU-minutes."]}}